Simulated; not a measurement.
{"formula": "BaClF", "space_group": "P4/nmm", "property": "surface energy and band edges", "of": {"face": "(1 0 0)", "termination": "BaClF, with BaClF at 2.20 Å beneath it as cut"}, "method": {"name": "r²SCAN on a slab, with HSE06 for the band edges that are marked so", "program": "dft", "known_error": "In our tests on ten faces, ionisation energies were on average 0.4 eV off in HSE06 and 0.8 in r²SCAN, and up to 1.1 and 1.7 too low (MgO), and seven faces' affinities 0.3 and 0.4 eV off on average, and up to 0.9 and 1.2; the surface energy is untested."}, "notes": ["The cut breaks 12.5 Ba–Cl (3.29 Å) and 6.3 Ba–F (2.65 Å) bonds per nm², for the two new faces together.", "The slab is bare and stoichiometric. A learned potential (PET-OMat) chose its cut and starting positions, from which r²SCAN relaxed it, with its middle held. A reconstruction may have been missed.", "The remaining notes are on the crystal's structure and ground state.", "The gap of a halide in r²SCAN is typically 25 to 35% too narrow, by our tests."], "structure": {"origin_choice": 2, "cell": {"a": 4.405, "c": 7.24}, "sites": [["Ba", "2c", 0.25, 0.25, 0.2039], ["Cl", "2c", 0.25, 0.25, 0.6495], ["F", "2a", 0.75, 0.25, 0]], "relaxed_in": "r²SCAN", "starting_structure": "a measured one from the Crystallography Open Database", "slab": {"atoms": 36, "thickness_A": 26.4, "surface_cell": {"a": 4.41, "b": 7.24, "gamma": 90.0}}}, "values": {"surface_energy_J_per_m2": 0.5, "ionisation_energy_eV": 6.44, "electron_affinity_eV": 0.49, "ionisation_energy_hse06_eV": 7.05, "electron_affinity_hse06_eV": 0.21, "tensile_surface_stress_averaged_over_directions_N_per_m": 0.1, "outer_atoms_move_out_from_slab_middle_A": {"Ba": -0.2, "Cl": -0.02, "F": 0.01}}, "ground_state": {"method": "r²SCAN", "program": "dft", "energy_above_hull_meV_per_atom": 0, "magnetic_order": "none"}, "notes_on_the_results": {"notes": ["Another cut of this face gives 0.54 J/m²."]}, "run_times": {"this_property": ["The learned potential PET-OMat, first guess at the structure, which DFT may not use (6 atoms): 14 s on 4 vCPUs (Intel Xeon).", "The learned potential PET-OMat, screening and relaxations of candidate slabs, 3 runs (at most 128 atoms): from 29 s (1 face) to 95 s (12 faces) on 16 vCPUs (AMD EPYC), summing to 3.0 min.", "r²SCAN relaxation in a fixed cell (12 atoms, 16 k-points, cell with vacuum, 4 steps): 8 s on 4 vCPUs (AMD EPYC 9R45).", "r²SCAN single point, 2 runs: 4 s (6 atoms, 100 k-points) and 6 s (12 atoms, 25 k-points, cell with vacuum) on 4 vCPUs (Intel Xeon 6975P-C).", "r²SCAN relaxation in a fixed cell (18 atoms, 16 k-points, cell with vacuum, 2 steps): 13 s on 4 vCPUs (AMD EPYC).", "r²SCAN relaxation in a fixed cell, 6 runs (cell with vacuum): from 12 s (24 atoms, 8 k-points, 4 steps) to 66 s (72 atoms, 8 k-points, 5 steps) on 16 vCPUs (AMD EPYC), summing to 2.8 min.", "r²SCAN single point, 10 runs: from 6 s (12 atoms, 9 k-points, cell with vacuum) to 35 s (48 atoms, 3 k-points, cell with vacuum) on 4 vCPUs (AMD EPYC), summing to 2.7 min.", "r²SCAN single point, 4 runs (cell with vacuum): from 13 s (36 atoms, 15 k-points) to 46 s (72 atoms, 10 k-points) on 16 vCPUs (AMD EPYC), summing to 1.8 min.", "r²SCAN single point with band energies, 4 runs (cell with vacuum): from 10 s (18 atoms, 25 k-points, bands at 23 k-points) to 2.4 min (72 atoms, 10 k-points, bands at 21 k-points) on 16 vCPUs (AMD EPYC), summing to 3.9 min.", "r²SCAN single point with band energies (6 atoms, 75 k-points, bands at 1 k-point): 5 s on 4 vCPUs (AMD EPYC).", "HSE06 single point, 5 runs: from 6 s (6 atoms, 75 k-points) to 71 s (48 atoms, 3 k-points, cell with vacuum) on 16 vCPUs (AMD EPYC), summing to 2.3 min.", "Together these used 3.9 vCPU-hours.", "These runs were for 4 cuts of its faces together."]}}